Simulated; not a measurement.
{"formula": "SrLaGaO4", "space_group": "Cmcm", "property": "electric field gradients and quadrupole couplings", "method": {"name": "r²SCAN", "program": "dft", "known_error": "In our tests on 74 crystals, 83 quadrupole couplings of various elements lay typically 10% from the measured ones, and within 25% four times in five, though small ones can be far off."}, "notes": ["The gradients are for atoms at rest. Vzz is the tensor's principal value of largest size. A coupling is the size of eQVzz/h, for the isotope's tabulated quadrupole moment Q (Stone, IAEA, INDC(NDS)-0833, 2021). A site's number counts its element's sites in the structure's order.", "The remaining notes are on the crystal's structure and ground state.", "The gap in r²SCAN is typically 20 to 30% too narrow, by our tests."], "caution": "Some of these results are doubtful; see the notes after them.", "structure": {"cell": {"a": 5.436, "b": 12.63, "c": 5.438}, "sites": [["Sr", "4c", 0, 0.1059, 0.25], ["La", "4c", 0, 0.3897, 0.25], ["Ga", "4c", 0, 0.7553, 0.25], ["O", "4c", 0, 0.5774, 0.25], ["O", "4c", 0, 0.9127, 0.25], ["O", "8d", 0.25, 0.25, 0]], "relaxed_in": "r²SCAN", "starting_structure": "a calculated one from the Alexandria database"}, "values": {"sites": {"Sr": {"Vzz_1e21_V_per_m2": -4.85, "asymmetry": 0.19, "isotope": "87Sr", "quadrupole_coupling_size_MHz": 35.8, "highest_NQR_line_MHz": 5.95}, "La": {"Vzz_1e21_V_per_m2": -13.1, "asymmetry": 0.14, "isotope": "139La", "quadrupole_coupling_size_MHz": 65.4, "highest_NQR_line_MHz": 14.0}, "Ga": {"Vzz_1e21_V_per_m2": 4.77, "asymmetry": 0.01, "Vzz_axis": "along b (towards a neighbouring O)", "isotope": "69Ga", "quadrupole_coupling_size_MHz": 19.7, "highest_NQR_line_MHz": 9.87}, "O1": {"Vzz_1e21_V_per_m2": -1.02, "asymmetry": 0.18, "isotope": "17O", "quadrupole_coupling_size_MHz": 0.633, "highest_NQR_line_MHz": 0.189}, "O2": {"Vzz_1e21_V_per_m2": -1.84, "asymmetry": 0.89, "isotope": "17O", "quadrupole_coupling_size_MHz": 1.14, "highest_NQR_line_MHz": 0.307}, "O3": {"Vzz_1e21_V_per_m2": 6.53, "asymmetry": 0.47, "isotope": "17O", "quadrupole_coupling_size_MHz": 4.04, "highest_NQR_line_MHz": 1.17}}}, "ground_state": {"method": "r²SCAN", "program": "dft", "energy_above_hull_meV_per_atom": 7, "magnetic_order": "none"}, "notes_on_the_results": {"notes": ["By Löwdin's projections, Ga's p orbital along the axis of Vzz holds 0.47 electrons, and the two across it 0.47 each on average. These counts move charge from anions to cations, so they compare only between sites with like neighbours, and to about 0.03 electron. In our tests an imbalance of under 0.2 electron followed the gradient poorly.", "Where the asymmetry is near 1, Vzz's sign and axis say little.", "The remaining notes are on the crystal's structure and ground state.", "The crystal lies 7 meV per atom above another structure of this formula, one from the Materials Project in space group I4mm."]}, "run_times": {"this_property": ["r²SCAN single point with electric field gradients (14 atoms, 200 k-points): 17 s on 4 vCPUs (AMD EPYC).", "r²SCAN single point (14 atoms, 200 k-points): 22 s on 4 vCPUs (AMD EPYC).", "Together these used 2.6 vCPU-minutes."]}}